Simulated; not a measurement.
{"material": "amorphous Bi₅₃Hf₂₄Pb₁₄Ti₉ oxide", "family": "optical oxide films and glasses", "design": {"base": "Bi", "second": "Pb", "second_percent": 14, "third": "Hf", "third_percent": 24, "fourth": "Ti", "fourth_percent": 9}, "nominal_atomic_percent": {"Bi": 20.42, "Hf": 9.25, "O": 61.46, "Pb": 5.39, "Ti": 3.47}, "method": "One cell of this glass, which learned potentials quenched from the melt and DFT then relaxed. One cell's values scatter about the glass's. Springs kept the hot anions from pairing. So fast a quench leaves more disorder than a real glass has, and the composition may really crystallise or unmix. VASP then calculated the cells in r²SCAN+rVV10 at one k-point, without spin. A cell counts as relaxed if no force is over 0.15 eV/Å. A learned potential proposes how the ions follow a strain or a field, and directions in which it slides are pinned. That can leave one cell's modulus a fifth too high. The moduli are Voigt's averages, an upper bound. Neighbours are counted within 1.32 times the cation's usual distance to its three nearest anions, and their means are over the cations. The mean bond length averages each kind of bond's median. The formation energy is from the elements' crystals and molecules, whose runs had their own cutoff and k-meshes, with no correction. The electrons' responses are plain r²SCAN's. The spectrum is of independent electrons on a finer mesh, with the empty bands raised by HSE06's shift. Tauc's line is fitted where α is 30,000 to 200,000 per cm, and no gap is given where it ends well below the cells' lowest transitions. The index is at 633 nm, from ε∞ in a finite field, with that spectrum's dispersion.", "check_against_measurements": {"summary": "Against measurements on dense films and bulk glasses of oxides and oxynitrides, this method's mean error, and its root-mean-square error in a change, were: density 1% low and 5% (45 cases); Young's modulus 18% low and 21% (29 cases); index 1% high and 3% (34 cases); dielectric constant κ 3% low and 37% (76 cases); Tauc gap 13% low and 23% (31 cases, and 1 with no value). Over amorphous materials of all sorts, they were 1% high and 2% for 50 bond lengths, and 1% high and 13% for 53 coordination numbers. No formation energy or thermal conductivity was compared.", "properties": {"density": {"bar": "met", "least_change_taken_as_resolved": "12%"}, "Young's modulus": {"bar": "missed, with an error in a change of 21% (23% among films), against a bar of 11% and 64% for predicting no change", "least_change_taken_as_resolved": "26%"}, "refractive index": {"bar": "missed, with an error in a change of 4.1% among films, against a bar of 3.5% and 19% for predicting no change", "least_change_taken_as_resolved": "7%"}, "dielectric constant κ": {"bar": "missed, with an error in a change of 37% (45% among films), against a bar of 15% and 90% for predicting no change", "least_change_taken_as_resolved": "57%"}, "Tauc gap": {"bar": "missed, with an error in a change of 23%, against a bar of 9% and 39% for predicting no change", "least_change_taken_as_resolved": "26%"}, "mean bond length": {"bar": "missed, with an error in a change of 2.7% among films, against a bar of 2% and 22% for predicting no change", "least_change_taken_as_resolved": "4%"}, "mean coordination number": {"bar": "missed, with an error in a change of 13% (15% among films), against a bar of 10% and 69% for predicting no change", "least_change_taken_as_resolved": "17%"}}}, "atoms_in_the_cell": {"Bi": 20, "Hf": 9, "O": 59, "Pb": 5, "Ti": 3}, "density_g_per_cm3": 8.366, "youngs_modulus_gpa": 70.156, "mean_coordination": 5.595, "mean_bond_length_angstrom": 2.238, "formation_energy_ev_per_atom": -2.159, "bulk_modulus_gpa": 50.74, "shear_modulus_gpa": 27.63, "hse06_gap_between_levels_at_gamma_ev": 3.455, "failures": ["It gave no response to a field. Its Born charges missed their sum rule by over 0.1 e an atom, as a stalled run's can, and it is left out."], "structure_from_the_learned_potential": {"cubic_cell_side_angstrom": 11.705, "positions_angstrom": {"Bi": [[9.312, 1.215, 1.322], [2.406, 3.363, 5.329], [11.113, 11.217, 6.455], [8.903, 5.121, 1.185], [10.618, 5.124, 6.771], [6.427, 7.913, 1.6], [8.268, 1.696, 6.143], [5.039, 6.968, 4.966], [4.354, 5.87, 10.656], [6.284, 10.842, 0.032], [2.902, 10.492, 10.625], [5.062, 2.396, 0.085], [0.449, 1.134, 10.959], [3.633, 9.91, 2.259], [8.748, 7.257, 9.917], [8.953, 10.263, 3.775], [5.806, 4.304, 7.219], [4.531, 1.1, 8.018], [2.206, 6.84, 2.516], [0.085, 8.67, 9.707]], "Hf": [[1.194, 8.12, 5.409], [9.343, 8.447, 6.709], [3.337, 9.54, 7.68], [2.088, 6.007, 7.866], [5.854, 7.783, 8.336], [3.024, 0.019, 5.066], [0.501, 0.872, 3.188], [11.258, 4.027, 3.26], [0.202, 5.314, 11.198]], "O": [[4.325, 11.138, 6.689], [10.382, 2.228, 2.943], [2.458, 8.838, 9.504], [2.982, 2.344, 0.514], [9.562, 6.547, 5.673], [7.398, 0.024, 4.123], [1.356, 5.08, 3.069], [4.763, 11.511, 1.427], [4.98, 3.926, 10.248], [2.124, 10.05, 5.797], [6.986, 6.38, 3.513], [10.027, 0.93, 10.696], [10.952, 4.869, 1.345], [7.636, 8.656, 7.923], [2.188, 11.466, 3.177], [2.874, 7.035, 4.582], [6.997, 0.878, 1.427], [5.203, 1.794, 3.557], [10.884, 11.449, 4.196], [3.997, 6.299, 8.614], [7.128, 9.837, 1.991], [11.169, 8.973, 5.901], [0.919, 5.891, 9.389], [4.644, 10.843, 3.96], [2.371, 4.159, 7.252], [4.776, 8.418, 6.643], [9.991, 7.159, 8.213], [4.029, 4.375, 2.255], [2.81, 11.407, 8.714], [0.614, 6.303, 6.353], [4.948, 9.08, 0.401], [9.802, 8.843, 10.865], [6.41, 6.247, 7.057], [1.959, 4.914, 0.373], [6.16, 6.834, 10.125], [11.458, 3.89, 5.235], [9.251, 7.449, 2.313], [11.521, 3.337, 10.627], [1.371, 1.288, 5.081], [8.296, 8.433, 4.838], [0.699, 10.508, 10.731], [5.128, 0.732, 10.496], [8.751, 3.056, 0.458], [0.322, 7.355, 0.049], [2.213, 7.924, 7.189], [0.002, 0.588, 1.215], [7.763, 3.643, 6.795], [4.925, 4.529, 5.24], [4.943, 9.478, 8.966], [10.356, 9.94, 8.21], [3.668, 1.776, 6.083], [9.085, 10.574, 5.998], [9.687, 1.11, 7.634], [4.88, 8.139, 2.991], [0.718, 8.044, 3.396], [6.68, 0.76, 7.209], [1.231, 2.718, 2.704], [9.398, 4.964, 3.444], [9.796, 5.558, 10.787]], "Pb": [[8.821, 11.256, 9.118], [5.95, 3.886, 3.337], [9.448, 3.113, 9.899], [10.914, 8.774, 1.344], [6.392, 10.383, 6.024]], "Ti": [[2.465, 3.706, 1.65], [8.699, 6.719, 3.908], [5.957, 0.347, 2.963]]}}, "structure_relaxed_by_dft": {"cubic_cell_side_angstrom": 11.622, "positions_angstrom": {"Bi": [[9.288, 1.246, 1.535], [2.36, 3.611, 5.342], [11.412, 11.052, 6.407], [8.883, 5.104, 1.313], [10.607, 5.238, 7.036], [6.699, 7.964, 1.556], [8.196, 1.515, 6.241], [4.693, 6.94, 4.768], [4.75, 5.519, 10.712], [6.482, 10.846, 11.574], [3.312, 9.913, 10.245], [4.616, 2.054, 0.24], [0.517, 0.974, 10.969], [3.515, 9.75, 2.378], [8.521, 7.32, 10.063], [9.064, 10.169, 4.019], [5.289, 4.078, 6.956], [4.414, 0.969, 8.131], [1.787, 6.945, 2.02], [0.018, 8.667, 9.761]], "Hf": [[1.024, 8.021, 5.145], [9.278, 8.427, 6.833], [3.226, 9.402, 7.134], [2.146, 6.368, 7.972], [5.733, 7.514, 8.138], [3.546, 0.572, 4.778], [0.637, 0.95, 3.275], [11.285, 4.151, 3.357], [0.136, 5.223, 11.069]], "O": [[4.171, 11.173, 6.431], [10.456, 2.326, 3.154], [2.122, 8.464, 8.654], [2.471, 2.183, 0.416], [9.384, 6.523, 5.878], [7.492, 0.123, 4.129], [1.688, 5.088, 2.996], [4.895, 11.288, 1.342], [4.833, 3.505, 10.197], [1.65, 9.88, 5.919], [6.824, 6.229, 3.802], [9.854, 0.895, 10.872], [10.981, 4.844, 1.434], [7.503, 8.497, 7.938], [2.368, 11.5, 3.178], [2.623, 8.274, 3.852], [6.932, 1.17, 1.591], [4.995, 1.527, 3.672], [10.948, 11.441, 4.291], [3.96, 6.414, 8.952], [7.205, 10.001, 2.001], [10.875, 9.008, 5.572], [0.723, 5.911, 9.29], [4.759, 10.605, 3.912], [2.673, 4.584, 7.226], [4.979, 8.514, 6.337], [9.795, 7.123, 8.374], [4.183, 3.836, 1.76], [2.778, 11.065, 8.528], [0.469, 6.655, 6.647], [5.72, 8.875, 11.418], [9.679, 8.983, 10.987], [5.814, 6.151, 6.665], [2.006, 5.008, 0.288], [6.464, 6.165, 9.567], [11.553, 4.226, 5.342], [8.957, 7.575, 2.543], [11.399, 3.329, 10.519], [1.62, 1.337, 5.116], [8.092, 8.431, 5.045], [0.937, 10.372, 10.74], [4.751, 0.145, 10.321], [8.791, 3.081, 0.667], [0.257, 7.256, 0.355], [2.75, 7.454, 6.304], [0.032, 0.565, 1.353], [6.993, 3.358, 5.846], [4.518, 4.51, 4.944], [4.704, 9.203, 8.696], [10.473, 9.765, 8.182], [3.891, 2.167, 6.139], [9.032, 10.656, 6.203], [9.531, 1.418, 7.981], [4.969, 8.058, 2.672], [0.191, 7.395, 3.383], [6.613, 0.755, 7.509], [1.314, 2.804, 2.838], [9.382, 5.033, 3.551], [9.685, 5.651, 10.864]], "Pb": [[8.834, 11.202, 9.095], [6.194, 3.674, 3.621], [9.289, 2.982, 9.897], [10.663, 8.85, 1.431], [6.409, 10.265, 6.046]], "Ti": [[2.416, 3.726, 1.571], [8.522, 6.684, 4.129], [6.075, 0.192, 2.901]]}}, "run_times": ["melt and quench on the learned potential PET-MAD-S 1.6 (with VASP's single points, to correct its pressure), 6 runs (96 to 99 atoms): 6,926 to 16,903 s each on 4 vCPUs (AMD EPYC).", "r²SCAN+rVV10 relaxation in VASP, 6 runs (96 to 99 atoms): 633 to 4,868 s each on 16 vCPUs (AMD EPYC, Intel Xeon).", "r²SCAN response to a field in VASP, with no result, 2 runs: 12,154 to 19,365 s each on 16 vCPUs (AMD EPYC).", "r²SCAN+rVV10 elastic constants in VASP, 6 runs (96 to 99 atoms): 931 to 2,080 s each on 16 vCPUs (AMD EPYC, Intel Xeon).", "HSE06 levels in VASP, 4 runs (96 to 99 atoms): 199 to 614 s each on 16 vCPUs (AMD EPYC, Intel Xeon).", "r²SCAN optical spectrum in VASP, 4 runs (96 to 99 atoms): 620 to 1,226 s each on 16 vCPUs (AMD EPYC, Intel Xeon).", "r²SCAN response to a field in VASP, 2 runs (96 to 98 atoms): 974 to 4,680 s each on 16 vCPUs (AMD EPYC, Intel Xeon).", "r²SCAN response to a field in VASP (again, by damped steps, as the Born charges had missed their sum rule) (98 atoms): 1,230 s on 16 vCPUs (Intel Xeon).", "r²SCAN+rVV10 force constants in VASP (98 atoms): 874 s on 16 vCPUs (Intel Xeon).", "r²SCAN response to a field in VASP (again, by damped steps, as the Born charges had missed their sum rule), with no result: 4,794 s on 16 vCPUs (AMD EPYC)."]}